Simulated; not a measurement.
{"material": "amorphous SiO₂/largely crystalline HfO₂ with an oxide layer of 75% Sc and 25% Bi", "family": "dipole layers between amorphous silica and largely crystalline hafnia", "design": {"dopant": "Bi", "codopant": "Sc", "share": 75}, "added_cations_1e14_per_cm2": {"Bi": 1.81, "Sc": 5.44}, "method": "Learned potentials made this structure. NEP89 quenched the two films, and PET-MAD relaxed them, and then, with every mass set to 25 u, melted the middle of the stack at 5000 K, held it at 3200 K for 4.5 ps, cooled it to 1400 K in 9 ps and then to 100 K, and relaxed it. r²SCAN at 500 eV (PAW, Γ point, dipole correction) then relaxed it for up to 12 steps, towards 0.12 eV/Å. Atoms tagged 0 stayed where the potentials put them, and those tagged 2 moved as one body. The undoped stacks' and crystalline oxides' values were calculated beforehand in the DFT code, with the same PAW files. A threshold shift is the vacuum step of a blank, which is the same stack with a layer of HfO₂, less this stack's.", "check_against_measurements": "This method missed its check: for six elements, differences between mean shifts were 0.32 V off, where 0.25 was allowed and predicting no change gives 0.44. That supports a large change's direction, and not its size. The other quantities are unchecked. No measured shift was compared for Bi. Measured with Sc alone, in other stacks: −0.05 V for a whole film of its oxide, with fixed charge taken out (Adachi et al., ECS Transactions 11(4), 157, 2007).", "limits": "There is no silicon channel, gate metal or fixed charge, and the layer was put at the interface by hand. The potentials have no explicit long-range electrostatics. PET-MAD's energies favour large dipoles more than r²SCAN's do, so it probably exaggerates differences between layers. The slab's free faces can set its gap. The melt's height is fixed by an assumed volume for each oxide, which the added thickness mostly repeats.", "note": "This is one small glass. Its step scatters from glass to glass by 0.6 to 1.2 V, depending on the layer, so only the mean of many is a prediction. A state's shares are as the DFT code divides it among the atoms, and another division would give other shares.", "zero_of_the_shifts": "The blank only adds HfO₂ to HfO₂, which should shift nothing, yet its vacuum step lies 0.26 ± 0.05 V from that of the stack with no layer, for an unknown cause. So the zero of these shifts is unsure by about that much, and those from the blank were mostly more negative than the measured ones.", "threshold_shift_of_all_cells_V": {"mean": -0.292, "standard_error": 0.066, "cells": 126, "mean_from_the_stack_with_no_layer": -0.022}, "r2SCAN": {"vacuum_step_hafnia_less_silica_eV": -1.988, "slab_gap_eV": 3.552, "highest_filled_state_shares": {"Si": 0.0, "O": 0.94, "Hf": 0.06, "Sc": 0.0, "Bi": 0.0}, "lowest_empty_state_shares": {"Si": 0.0, "O": 0.43, "Hf": 0.57, "Sc": 0.0, "Bi": 0.0}, "threshold_shift_V": 0.828, "largest_force_left_eV_per_angstrom": 0.083, "dopants": {"Bi": {"effective_coordination_number": 3.01, "oxygen_bond_angstrom": 2.13, "share_of_its_oxygens_on_Si": 0.71, "share_of_its_oxygens_on_Hf": 0.14}, "Sc": {"effective_coordination_number": 5.2, "oxygen_bond_angstrom": 2.093, "share_of_its_oxygens_on_Si": 0.33, "share_of_its_oxygens_on_Hf": 0.58}}, "Si_O_Si_bridges": 42, "oxygens_on_one_Si": 12, "O_O_bonds": 0}, "structure_from_the_learned_potentials": {"cell_angstrom": [10.5, 10.5, 29.0], "elements": "Si Si O O Si O Si O Si Si O O O O O O Si O O Si O O Si O O O O O Si O O O O Si O O Si Si O O Si O Si Si O O Si Si O O O O O O Si O O O O O O O Si O O Si O Si Si O O Si O O O O O O Hf O Hf O O O Hf O O O O O O O Hf O O Hf O O O Hf O Hf Hf Hf Hf O Hf O Hf Hf O Hf O O O O O Hf O O Hf Hf O O Hf Hf O O O O O O O O O Hf Hf O O O Hf O Hf Hf Sc Sc O O O Bi O O Bi Sc O Sc O O O O Sc Sc O O", "tags": "01010000111000011101111001001111111001100001110001010110001110011110111022211112211121111122122211112122122121122121211221212111121112221121111211111111111111111111", "positions_angstrom": [[4.026, 0.804, 6.043], [8.768, 4.762, 10.269], [7.85, 9.579, 5.197], [7.993, 6.128, 9.834], [6.425, 9.243, 5.955], [7.815, 1.216, 8.411], [9.622, 6.257, 5.872], [5.628, 2.714, 8.691], [4.907, 8.095, 10.754], [2.555, 2.574, 10.633], [1.305, 4.767, 13.831], [0.784, 2.546, 5.352], [5.471, 4.987, 5.404], [0.204, 5.222, 5.172], [9.85, 6.064, 7.491], [5.973, 7.726, 9.583], [7.04, 2.294, 9.376], [1.843, 9.865, 9.375], [6.724, 6.075, 7.464], [6.574, 6.312, 9.065], [2.193, 5.568, 11.536], [3.5, 3.785, 10.079], [2.578, 5.533, 13.126], [9.876, 7.841, 5.526], [8.093, 5.905, 5.363], [2.248, 9.905, 11.991], [2.8, 4.302, 5.292], [1.184, 4.244, 7.365], [8.832, 8.119, 14.029], [4.699, 9.692, 10.953], [1.649, 6.208, 8.97], [2.055, 1.933, 9.221], [6.442, 1.621, 13.653], [4.661, 4.0, 8.997], [5.56, 5.184, 9.639], [3.598, 0.368, 7.577], [8.024, 10.09, 8.321], [2.099, 6.732, 10.429], [7.332, 7.617, 14.406], [4.524, 2.376, 5.887], [1.084, 0.961, 5.656], [5.212, 10.276, 5.571], [9.383, 9.387, 5.767], [8.803, 9.473, 11.324], [8.957, 4.674, 11.849], [3.633, 1.548, 11.287], [1.238, 4.073, 5.753], [2.177, 0.593, 8.366], [4.113, 4.438, 7.544], [6.551, 3.366, 15.681], [6.049, 7.687, 5.556], [3.524, 7.447, 10.261], [2.629, 0.649, 5.175], [8.248, 9.392, 9.786], [7.37, 1.369, 12.327], [6.734, 9.429, 7.557], [9.28, 9.691, 7.372], [1.032, 0.646, 7.243], [10.258, 4.635, 9.652], [1.34, 2.862, 11.623], [1.011, 7.864, 10.872], [10.432, 10.447, 5.074], [4.257, 4.004, 5.987], [6.752, 1.83, 10.906], [7.989, 3.572, 9.498], [1.218, 9.466, 10.816], [10.28, 10.139, 11.153], [0.467, 5.274, 8.385], [3.739, 0.084, 11.927], [10.028, 7.073, 14.525], [3.667, 2.678, 15.586], [6.55, 6.152, 5.87], [5.538, 9.794, 23.114], [8.004, 8.375, 21.772], [2.989, 9.917, 23.227], [1.469, 2.988, 19.47], [4.296, 6.428, 19.24], [0.199, 1.23, 21.155], [2.865, 2.875, 17.577], [0.012, 9.945, 23.27], [9.84, 1.371, 22.917], [1.837, 6.503, 15.931], [0.221, 8.241, 21.155], [9.277, 5.043, 17.259], [9.607, 4.708, 22.784], [2.646, 7.14, 13.463], [4.254, 0.192, 13.434], [6.713, 5.04, 17.783], [6.727, 8.187, 17.404], [0.279, 4.747, 21.116], [3.1, 6.575, 23.155], [8.028, 4.523, 21.6], [5.298, 1.226, 19.221], [0.604, 3.034, 23.064], [8.473, 6.4, 23.245], [6.76, 9.979, 21.544], [9.275, 8.092, 17.302], [1.365, 4.421, 17.33], [5.52, 4.844, 21.14], [2.746, 6.462, 17.745], [5.568, 1.318, 21.308], [5.389, 8.196, 19.044], [4.243, 8.257, 22.666], [1.933, 3.03, 21.538], [8.223, 9.904, 16.709], [2.756, 8.284, 21.251], [1.645, 9.98, 21.621], [8.422, 1.442, 16.529], [4.295, 1.071, 22.918], [0.213, 1.279, 19.018], [9.528, 6.539, 19.349], [9.665, 8.05, 22.822], [0.413, 6.46, 23.126], [5.453, 8.331, 21.074], [2.834, 4.822, 21.311], [9.478, 2.914, 18.817], [5.821, 1.761, 23.926], [5.274, 4.636, 19.118], [6.641, 10.139, 19.507], [8.691, 2.98, 23.626], [6.969, 6.349, 21.728], [0.083, 4.67, 18.951], [8.079, 0.89, 22.196], [4.045, 2.978, 19.283], [4.363, 4.958, 22.82], [8.052, 6.585, 17.989], [3.691, 9.835, 15.747], [4.13, 9.869, 19.213], [1.509, 6.399, 19.333], [3.519, 3.035, 22.989], [1.353, 10.032, 19.568], [6.908, 6.8, 19.695], [3.955, 4.726, 17.342], [5.592, 6.787, 23.102], [2.773, 1.166, 21.397], [1.726, 6.484, 21.557], [4.855, 0.983, 15.118], [9.489, 10.234, 18.493], [6.051, 4.313, 23.606], [6.574, 2.718, 18.91], [2.926, 9.977, 17.634], [4.094, 8.017, 17.37], [0.051, 8.389, 18.896], [6.88, 2.828, 22.686], [7.857, 3.294, 17.518], [0.213, 5.164, 15.545], [9.592, 3.723, 14.73], [5.239, 6.415, 15.179], [8.989, 8.226, 12.384], [6.217, 6.067, 13.282], [7.701, 10.307, 12.148], [1.619, 1.174, 17.5], [1.474, 8.2, 14.745], [10.342, 3.565, 12.742], [4.005, 4.83, 13.514], [4.793, 4.385, 15.446], [5.366, 7.566, 12.215], [8.759, 2.09, 12.802], [6.342, 10.238, 15.862], [9.04, 9.492, 14.925], [8.083, 2.409, 14.758], [5.404, 8.336, 15.775], [1.566, 8.424, 17.587], [4.298, 1.198, 17.446]]}, "structure_after_r2SCAN": {"cell_angstrom": [10.5, 10.5, 29.0], "elements": "Si Si O O Si O Si O Si Si O O O O O O Si O O Si O O Si O O O O O Si O O O O Si O O Si Si O O Si O Si Si O O Si Si O O O O O O Si O O O O O O O Si O O Si O Si Si O O Si O O O O O O Hf O Hf O O O Hf O O O O O O O Hf O O Hf O O O Hf O Hf Hf Hf Hf O Hf O Hf Hf O Hf O O O O O Hf O O Hf Hf O O Hf Hf O O O O O O O O O Hf Hf O O O Hf O Hf Hf Sc Sc O O O Bi O O Bi Sc O Sc O O O O Sc Sc O O", "tags": "01010000111000011101111001001111111001100001110001010110001110011110111022211112211121111122122211112122122121122121211221212111121112221121111211111111111111111111", "positions_angstrom": [[4.026, 0.804, 6.043], [8.769, 4.769, 10.253], [7.85, 9.579, 5.197], [8.008, 6.143, 9.825], [6.425, 9.243, 5.955], [7.815, 1.216, 8.411], [9.622, 6.257, 5.872], [5.628, 2.714, 8.691], [4.929, 8.118, 10.667], [2.59, 2.574, 10.589], [1.438, 4.715, 13.719], [0.784, 2.546, 5.352], [5.471, 4.987, 5.404], [0.204, 5.222, 5.172], [9.85, 6.064, 7.491], [5.996, 7.734, 9.517], [7.05, 2.306, 9.346], [1.863, 9.867, 9.374], [6.724, 6.075, 7.464], [6.592, 6.311, 9.049], [2.174, 5.54, 11.43], [3.523, 3.796, 10.065], [2.68, 5.489, 12.98], [9.876, 7.841, 5.526], [8.093, 5.905, 5.363], [2.302, 9.912, 11.977], [2.8, 4.302, 5.292], [1.184, 4.244, 7.365], [8.948, 8.056, 13.919], [4.694, 9.711, 10.786], [1.636, 6.252, 8.918], [2.064, 1.947, 9.19], [6.538, 1.642, 13.568], [4.682, 4.011, 8.987], [5.588, 5.183, 9.648], [3.598, 0.368, 7.577], [8.024, 10.09, 8.321], [2.114, 6.747, 10.371], [7.45, 7.548, 14.293], [4.524, 2.376, 5.887], [1.084, 0.961, 5.656], [5.212, 10.276, 5.571], [9.383, 9.387, 5.767], [8.844, 9.452, 11.284], [8.92, 4.67, 11.838], [3.669, 1.555, 11.238], [1.238, 4.073, 5.753], [2.177, 0.593, 8.366], [4.113, 4.438, 7.544], [6.731, 3.336, 15.574], [6.049, 7.687, 5.556], [3.558, 7.418, 10.22], [2.629, 0.649, 5.175], [8.274, 9.378, 9.764], [7.445, 1.344, 12.243], [6.734, 9.429, 7.557], [9.28, 9.691, 7.372], [1.032, 0.646, 7.243], [10.276, 4.648, 9.673], [1.376, 2.837, 11.577], [1.052, 7.875, 10.875], [10.432, 10.447, 5.074], [4.257, 4.004, 5.987], [6.774, 1.809, 10.863], [7.999, 3.585, 9.469], [1.25, 9.476, 10.813], [10.313, 10.145, 11.15], [0.467, 5.274, 8.385], [3.801, 0.08, 11.832], [10.153, 7.021, 14.391], [3.83, 2.66, 15.396], [6.55, 6.152, 5.87], [5.821, 9.783, 22.874], [8.287, 8.364, 21.531], [3.271, 9.907, 22.987], [1.709, 2.967, 19.252], [4.548, 6.406, 19.024], [0.471, 1.219, 20.924], [3.064, 2.855, 17.374], [0.294, 9.935, 23.03], [10.123, 1.36, 22.677], [1.991, 6.483, 15.765], [0.505, 8.223, 20.924], [9.508, 5.031, 17.095], [9.89, 4.698, 22.544], [2.78, 7.095, 13.314], [4.444, 0.138, 13.282], [6.954, 5.04, 17.618], [6.958, 8.156, 17.18], [0.566, 4.738, 20.893], [3.382, 6.564, 22.915], [8.311, 4.512, 21.36], [5.542, 1.203, 18.99], [0.886, 3.023, 22.824], [8.756, 6.39, 23.005], [7.042, 9.968, 21.304], [9.512, 8.081, 17.129], [1.578, 4.374, 17.124], [5.801, 4.827, 20.902], [2.998, 6.454, 17.513], [5.85, 1.308, 21.068], [5.628, 8.174, 18.812], [4.526, 8.247, 22.425], [2.216, 3.019, 21.298], [8.39, 9.864, 16.578], [3.038, 8.274, 21.011], [1.927, 9.97, 21.381], [8.598, 1.395, 16.412], [4.578, 1.06, 22.678], [0.424, 1.262, 18.797], [9.775, 6.517, 19.177], [9.948, 8.039, 22.582], [0.696, 6.45, 22.886], [5.719, 8.346, 20.841], [3.116, 4.812, 21.07], [9.71, 2.906, 18.641], [6.103, 1.751, 23.686], [5.491, 4.589, 18.89], [6.907, 10.135, 19.248], [8.973, 2.97, 23.386], [7.252, 6.339, 21.488], [0.329, 4.651, 18.752], [8.361, 0.88, 21.956], [4.262, 2.931, 19.08], [4.645, 4.948, 22.579], [8.304, 6.574, 17.807], [3.827, 9.798, 15.55], [4.38, 9.856, 18.998], [1.769, 6.383, 19.104], [3.802, 3.024, 22.748], [1.617, 10.03, 19.338], [7.172, 6.837, 19.487], [4.18, 4.692, 17.138], [5.874, 6.776, 22.862], [3.056, 1.156, 21.156], [2.009, 6.474, 21.317], [5.01, 0.948, 14.97], [9.728, 10.202, 18.328], [6.334, 4.303, 23.366], [6.792, 2.717, 18.712], [3.136, 9.965, 17.447], [4.326, 8.004, 17.157], [0.299, 8.375, 18.693], [7.163, 2.817, 22.446], [8.092, 3.296, 17.337], [0.376, 5.133, 15.4], [9.724, 3.668, 14.636], [5.358, 6.358, 14.989], [9.037, 8.164, 12.277], [6.298, 6.07, 13.053], [7.743, 10.271, 12.125], [1.828, 1.16, 17.285], [1.616, 8.181, 14.578], [10.394, 3.567, 12.643], [4.13, 4.799, 13.295], [4.974, 4.337, 15.227], [5.44, 7.659, 12.142], [8.852, 2.05, 12.67], [6.511, 10.208, 15.693], [9.173, 9.443, 14.78], [8.232, 2.346, 14.637], [5.616, 8.296, 15.533], [1.798, 8.41, 17.381], [4.52, 1.175, 17.226]]}, "run_times": ["melt and quench of 2 cells with the learned potential PET-MAD, 64 runs (164 atoms): 3,296 to 5,388 s each on 4 vCPUs (AMD EPYC).", "r²SCAN relaxation, 126 runs (164 atoms): 92 to 1,962 s each on 16 vCPUs (AMD EPYC, Intel Xeon).", "HSE06 single point, 4 runs (164 atoms): 405 to 858 s each on 16 vCPUs (AMD EPYC, Intel Xeon)."]}